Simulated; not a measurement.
{"formula": "Sc4Co3Pt", "space_group": "Pmmm", "property": "electric field gradients and quadrupole couplings", "method": {"name": "r²SCAN", "program": "dft", "known_error": "These runs use the DFT code's usual PAW data, as the ground state did."}, "notes": ["The gradients are for atoms at rest. Vzz is the tensor's principal value of largest size. A coupling is the size of eQVzz/h, for the isotope's tabulated quadrupole moment Q (Stone, IAEA, INDC(NDS)-0833, 2021). A site's number counts its element's sites in the structure's order.", "Spin–orbit coupling is left out, which can move the gradients at and beside Pt. In our tests it moved some heavy elements' by next to nothing, and Bi's in Bi₂Se₃ by over half.", "We haven't compared a gradient at Pt with measurement, so the known error doesn't cover it.", "The gradients are those of the magnetic state, whose order, uneven filling of the orbitals or slight distortion can give a site a gradient or an asymmetry that the structure's symmetry forbids. Where it makes a site's atoms differ, the largest is given. An NQR line leaves out the hyperfine field of that order, which would split it.", "The remaining notes are on the crystal's structure and ground state.", "r²SCAN puts the magnetic metals Cr, Fe and Co too low in energy beside many of their compounds, so one that has been made can seem unstable, most of all where that element is among its competing phases.", "r²SCAN can give a metal moments that are too large, or that the real one lacks, and can choose the wrong order."], "caution": "Some of these results are doubtful; see the notes after them.", "values": {"sites": {"Sc1": {"Vzz_1e21_V_per_m2": -0.24, "asymmetry": 0.82, "isotope": "45Sc", "quadrupole_coupling_size_MHz": 1.29, "highest_NQR_line_MHz": 0.257}, "Sc2": {"Vzz_1e21_V_per_m2": 0.82, "asymmetry": 0.19, "isotope": "45Sc", "quadrupole_coupling_size_MHz": 4.37, "highest_NQR_line_MHz": 0.932}, "Sc3": {"Vzz_1e21_V_per_m2": 0.46, "asymmetry": 0.29, "isotope": "45Sc", "quadrupole_coupling_size_MHz": 2.42, "highest_NQR_line_MHz": 0.515}, "Co1": {"Vzz_1e21_V_per_m2": -0.92, "asymmetry": 0.29, "isotope": "59Co", "quadrupole_coupling_size_MHz": 9.34, "highest_NQR_line_MHz": 1.98}, "Co2": {"Vzz_1e21_V_per_m2": -0.99, "asymmetry": 0.24, "isotope": "59Co", "quadrupole_coupling_size_MHz": 10.1, "highest_NQR_line_MHz": 2.15}, "Pt": {"Vzz_1e21_V_per_m2": 16.2, "asymmetry": 0.2, "Vzz_axis": "along a"}}}, "structure": {"cell": {"a": 3.203, "b": 4.5, "c": 8.968}, "sites": [["Sc", "1a", 0, 0, 0], ["Sc", "1c", 0, 0, 0.5], ["Sc", "2r", 0, 0.5, 0.2403], ["Co", "1f", 0.5, 0.5, 0], ["Co", "2s", 0.5, 0, 0.251], ["Pt", "1h", 0.5, 0.5, 0.5]], "relaxed_in": "r²SCAN", "starting_structure": "a calculated one from the Alexandria database"}, "ground_state": {"method": "r²SCAN", "program": "dft", "energy_above_hull_meV_per_atom": 9, "magnetic_order": "ferromagnetic"}, "notes_on_the_results": {"notes": ["By Löwdin's projections in the DFT code, Pt's d orbitals hold 9.01 electrons, and dxy + dx²−y² − (dxz + dyz)/2 − dz² is −0.04, with z along the axis of Vzz. These counts move charge from anions to cations, so they compare only between sites with like neighbours, and to about 0.03 electron. A positive imbalance makes Vzz more positive, but uneven p orbitals, which aren't counted, often outweigh it.", "The gradient at Pt is what is left of large parts that cancel.", "At Sc1, Sc2, Sc3, Co1 and Co2, a coarser mesh of k-points may change the gradient by up to a quarter, or by 0.04 × 10²¹ V/m² where it is small.", "Where the asymmetry is near 1, Vzz's sign and axis say little.", "The remaining notes are on the crystal's structure and ground state.", "The crystal lies 9 meV per atom above another structure of this formula, one built by analogy with a form of Sc₄Ni₃Pt, in space group R-3m."]}, "run_times": {"this_property": ["r²SCAN single point with electric field gradients (8 atoms, 3,136 k-points, spin-polarised): 58 s on 16 vCPUs (Intel Xeon).", "r²SCAN single point with electric field gradients on a coarser k-mesh as a check (8 atoms, 1,400 k-points, spin-polarised): 1.8 min on 16 vCPUs (Intel Xeon).", "r²SCAN single point (8 atoms, 640 k-points, spin-polarised): 48 s on 16 vCPUs (AMD EPYC).", "Together these used 57 vCPU-minutes."]}}